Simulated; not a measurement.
{"formula": "Mg7Ga4", "space_group": "P-6m2", "property": "plasma frequency and Fermi velocity", "method": {"name": "r²SCAN", "program": "The DFT code and BoltzTraP2 26.3.1", "known_error": "In our tests on 28 metals, its plasma frequencies missed the measured ones by 13% in the median and were mostly too high, most of all in the magnets Fe and FeSn, at 1.7 and 2.6 times the measured."}, "notes": ["BoltzTraP2 interpolated the bands from 3690 irreducible k-points. The sums over the Fermi surface are at 300 K, without spin–orbit coupling. The plasma frequency is Drude's, unscreened. All electrons are taken to have one mean free path λ, which isn't calculated. Correlations that make electrons heavier are left out."], "values": {"plasma_frequency_eV": 5.34, "rms_fermi_velocity_1e5_m_per_s": 8.88, "resistivity_times_mean_free_path_1e-16_ohm_m2": 17.0, "lowest_plasma_frequency_eV": 3.95, "highest_plasma_frequency_eV": 7.38, "resistivity_times_mean_free_path_along_best_axis_1e-16_ohm_m2": 10.4, "resistivity_times_mean_free_path_along_worst_axis_1e-16_ohm_m2": 24.8}, "structure": {"cell": {"a": 8.889, "c": 3.213}, "sites": [["Mg", "1a", 0, 0, 0], ["Mg", "3j", 0.5328, 0.4672, 0], ["Mg", "3k", 0.1881, 0.8119, 0.5], ["Ga", "1c", "1/3", "2/3", 0], ["Ga", "3k", 0.8349, 0.1651, 0.5]], "relaxed_in": "r²SCAN", "starting_structure": "a calculated one from the Alexandria database"}, "ground_state": {"method": "r²SCAN", "program": "dft", "energy_above_hull_meV_per_atom": 12, "magnetic_order": "none"}, "notes_on_the_results": {"notes": ["The plasma frequency is 3.95 eV in the ab plane and 7.38 along c, with a root mean square of 5.34. On their own k-mesh, these sums have 0.28 states per eV and atom at the Fermi level.", "The resistivity times λ is 24.8 × 10⁻¹⁶ Ω m² in the ab plane and 10.4 along c, with a harmonic mean of 17.0."]}, "run_times": {"this_property": ["r²SCAN single point with band energies (11 atoms, 300 k-points, bands at 48 k-points): 28 s on 4 vCPUs (AMD EPYC).", "r²SCAN single point with band energies, 11 runs (11 atoms, 300 k-points): from 19 s (bands at 240 k-points) to 79 s (bands at 1,845 k-points) on 16 vCPUs (AMD EPYC), summing to 6.8 min.", "BoltzTraP2, band interpolation and Boltzmann transport, 5 runs (11 atoms, 6 bands): from 12 s (48 irreducible k-points) to 27 s (1,392 irreducible k-points) on 4 vCPUs (AMD EPYC), summing to 82 s.", "BoltzTraP2, band interpolation and Boltzmann transport (11 atoms, 6 bands, 3,690 irreducible k-points): 91 s on 32 vCPUs (Intel Xeon).", "Together these used 2.7 vCPU-hours."]}}